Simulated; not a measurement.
{"formula": "Sr2CoGe2", "space_group": "C2/m", "property": "Bader charges", "method": {"name": "r²SCAN, with Bader's analysis of the density", "program": "our DFT code", "known_error": "In our tests on over 100 crystals, our DFT code's and VASP's mean charges of an element differed by 0.01 e in the median, and by about 0.3 e at most, in perchlorates, where our DFT code's match a calculation with all the electrons."}, "notes": ["Sites are numbered by element in the order of the structure's list, and are given only where an element's atoms differ by 0.05 e or more.", "A Bader charge is not an oxidation state: in a salt it's usually smaller, and in an alloy it also counts how the atoms share the space.", "Our own script averages the atoms' charges, and gives any maximum of the density on a bond between two like atoms of a non-metal or metalloid to those atoms.", "Electrons between the atoms, as in an electride, count as an atom's unless the density has a maximum there.", "The remaining notes are on the crystal's structure and ground state.", "r²SCAN puts the magnetic metals Cr, Fe and Co too low in energy beside many of their compounds, so one that has been made can seem unstable, most of all where that element is among its competing phases.", "r²SCAN can give a metal moments that are too large, or that the real one lacks, and can choose the wrong order."], "caution": "The crystal's structure or ground state is in some doubt; see the notes after the results.", "structure": {"cell": {"a": 11.869, "b": 4.412, "c": 10.886, "beta": 120.61}, "sites": [["Sr", "4i", 0.0015, 0, 0.1649], ["Sr", "4i", 0.1813, 0, 0.6023], ["Co", "4i", 0.2866, 0, 0.1277], ["Ge", "4i", 0.3219, 0, 0.9313], ["Ge", "4i", 0.4963, 0, 0.3692]], "relaxed_in": "r²SCAN", "starting_structure": "a calculated one from the Alexandria database"}, "values": {"mean_charges_e": {"Sr": 1.3, "Co": -0.26, "Ge": -1.17}, "charges_of_unlike_sites_e": {"Ge1": -0.9, "Ge2": -1.45}, "mean_basin_volumes_Å3": {"Sr": 20.7, "Co": 18.3, "Ge": 31.4}}, "ground_state": {"method": "r²SCAN", "program": "our DFT code", "energy_above_hull_meV_per_atom": 153, "magnetic_order": "antiferromagnetic"}, "notes_on_the_results": {"notes": ["The remaining notes are on the crystal's structure and ground state.", "A non-collinear magnetic order, of which none was calculated, is likely to be lower.", "In its magnetic order, a distortion strains the crystal by up to 0.5% and shifts atoms by up to 0.05 Å, which is averaged out in the structure that is given."]}, "run_times": {"this_property": ["Our DFT code, r²SCAN single point with Bader charges (20 atoms, 288 k-points, spin-polarised): 3.2 min on 16 vCPUs (AMD EPYC)."]}}